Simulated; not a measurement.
{"formula": "Sr2In3Al", "space_group": "P3m1", "property": "orbital make-up of the electronic states", "method": {"name": "r²SCAN, with Löwdin's projections of the states", "program": "our DFT code", "known_error": "In our tests on 61 crystals, our DFT code and VASP agreed within 0.05 eV on a centre and 1 point on a share nine times in ten, but another choice of orbitals often changes a share by 10 to 60% of itself, and typically moves a centre by 0.1 eV, or by 0.3 for an early metal's d and 0.7 for a metal's p."}, "notes": ["Our DFT code projects the states on free atoms' orbitals, made orthogonal by Löwdin's method, and our own script averages over energy, so counts and shares are approximate.", "A shell's centre is the mean energy of the middle 80% of its filled states, over all its element's atoms, and its marks are the means around their 10% and 90% points. Its count includes its share of the bonds, so a formally empty shell has one too.", "Energies are from the Fermi level, and states are counted down to −17 eV. A shell may have gaps between its marks, so its centre is a mean and needn't be a level. Weight in a distant band can pull a mark far out, and the centre too.", "Densities of states are of both spins, and are converged to about 5%, except beside narrow peaks and in dips. Those at the Fermi level are averaged over about 0.1 eV, so beside a steep edge they take in its tail.", "The rest of the states lies in shells that aren't named, such as most elements' outer s, or in no orbital, as between the atoms. Most metals' empty p shells aren't projected on, so their neighbours' counts and shares take in part of that weight.", "The empty d shell of Sr is projected on for the shares, and not for the counts.", "The d shell of Sr is wide enough to take in part of the neighbours' states, so its weight at the Fermi level can be too high.", "These states are calculated without spin–orbit coupling, which would split In 5p."], "structure": {"cell": {"a": 4.964, "c": 8.06}, "sites": [["Sr", "1a", 0, 0, 0], ["Sr", "1a", 0, 0, 0.4952], ["In", "1b", "1/3", "2/3", 0.2115], ["In", "1b", "1/3", "2/3", 0.7934], ["In", "1c", "2/3", "1/3", 0.6951], ["Al", "1c", "2/3", "1/3", 0.297]], "relaxed_in": "r²SCAN", "starting_structure": "a calculated one from the Materials Project"}, "values": {"filled_shells": {"In 5s": {"electrons_per_atom": 1.2, "centre_eV": -6.02, "lower_mark_eV": -7.8, "upper_mark_eV": -3.2}, "In 5p": {"electrons_per_atom": 2.5, "centre_eV": -2.38, "lower_mark_eV": -5.9, "upper_mark_eV": -0.9}, "Al 3p": {"electrons_per_atom": 2.4, "centre_eV": -2.43, "lower_mark_eV": -6.1, "upper_mark_eV": -1.0}}, "states_at_the_fermi_level_per_eV_per_atom": 0.1, "mean_states_per_eV_per_atom_in_ranges_from_the_fermi_level": {"−1.5 to 0 eV": 0.39, "−0.3 to 0 eV": 0.07, "0 to 0.3 eV": 0.15, "0 to 1.5 eV": 0.5}, "shares_at_the_fermi_level_percent": {"Sr 4d": 39, "In 5p": 32, "Al 3p": 12, "In 5s": 5, "the rest": 11}, "states_at_the_fermi_level_per_eV_per_atom_of_its_element": {"Sr 4d": 0.12, "In 5s": 0.011, "In 5p": 0.066, "Al 3p": 0.074}}, "ground_state": {"method": "r²SCAN", "program": "our DFT code", "energy_above_hull_meV_per_atom": 16, "magnetic_order": "none"}, "notes_on_the_results": {"notes": ["Within 1.5 eV of the Fermi level the density of states, per eV and atom and averaged over about 0.1 eV, is highest (0.96) at the lower end of that range. Within 1.5 eV of the Fermi level it is lowest (0.067) at −0.15 eV."]}, "run_times": {"this_property": ["Our DFT code, r²SCAN single point with density of states, 2 runs (6 atoms, 320 k-points, 1,800-point k-mesh for the density of states): 13 to 22 s each on 16 vCPUs (AMD EPYC).", "Of these, the runs added for the analysis of the shells (methods run: r²SCAN) used 5.9 vCPU-minutes.", "Of these, the runs added for the analysis of the Fermi level (methods run: r²SCAN) used 3.5 vCPU-minutes.", "A calculation may also rest on runs that weren't added for it."]}}